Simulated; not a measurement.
{"fragment": "CH3", "formula": "CH3", "covered_by": "Me-amd*, 4 in the cell, or 2.4 a nm²", "abbreviations": {"Me-amd": "N,N'-dimethylacetamidinate, C4H9N2"}, "face": "Ru(10-15)", "about": "Part of a network of reactions for the thermal atomic layer deposition of Ru on itself. The slab was cut from the crystal at rev-vdW-DF2's lattice (a = 2.711, c = 4.276 Å), and is 7.2 Å thick, with its lowest 50% of atoms held. It has narrow (0001) terraces, between steps of both close-packed sorts. In rev-vdW-DF2's tests of this slab with Cl, CO and an adatom, a finer k-mesh than the energies' moved an energy of adsorption by up to 0.01 eV (0.6%), a wider cell (where the site was the same) by 0.01 eV (0.6%), and more held layers by 0.13 eV (7.0%), where the percentages are of those energies' mean size.", "method": "Plane-wave PAW DFT in our DFT code. rev-vdW-DF2 made the structures and vibrations, from starts that learned potentials proposed, and r²SCAN+rVV10, optB88-vdW and RPBE are single points on those structures. optB88-vdW is close kin to rev-vdW-DF2, so their agreement shows little. RPBE has no dispersion, so it binds large fragments too weakly, to the slab and to each other. A star marks what is adsorbed. Energies are electronic, with no zero-point energy unless they say so. PET-MAD ran with D3 dispersion. The slab is Ru100, with its lowest 50 atoms held, in a cell of 1.69 nm² by 25 Å, with a dipole correction. Its k-mesh is 2×2 shifted for structures and 2×2 shifted for energies, which are extrapolated from a Gaussian smearing of 0.2 eV. Each energy had a search for lower electronic states. rev-vdW-DF2's also tested for a magnet, and the other methods have spin only where it found one. In a bond or a structure the slab's atoms are marked (s) and the layer's (l), and z is from the slab's highest atom under the layer alone. Atoms count as bonded within 1.22 times the sum of their covalent radii plus 0.1 Å, and hollows of different stacking aren't told apart. Wavenumbers are with the slab held still, so by the reduced mass the stretch of a bond to one of its atoms is too low, by up to about half where that atom is much the lighter. The layer is held still too, so the stretch of a heavy atom's bond to one of its light atoms can be several times too low. The layer's copies are spectators, and whatever the equation names is added to them. Every structure has that same count, which stay whole on the slab but are arranged anew, and its energy is taken against the layer alone, as its own search arranged it, which needn't be the lowest way. What is added can squeeze the spectators into the rest of a small cell, which can cost more than on a wide face at this coverage. Only a metal atom that is added, bare or in a complex, may bond to spectators, and not if one of its ligands is their like. Any other bond to one counts as another species, and so as another step. Whether such a layer would form, or last at a process's temperature, isn't tested here.", "the_layer_alone_in_rev-vdW-DF2": {"copies_by_their_bonds": {"N to 1 Ru (×2)": 4}}, "known_errors": ["Against 9 binding energies of H, O and small molecules on Ru, Rh and Ir, derived from measurements, the mean absolute error was 0.33 eV (29% of the mean size) in rev-vdW-DF2, 0.49 (43%) in r²SCAN+rVV10, 0.33 (29%) in optB88-vdW and 0.29 (25%) in RPBE. In rev-vdW-DF2, all of them were too strong. RPBE's error is mostly that of NH₃ and two alkanes, which it binds too weakly or not at all. In rev-vdW-DF2, 7 differences between them of over 0.2 eV (0.61 on average) were 25% off, and 100% had the right sign. So rev-vdW-DF2 missed our pass mark (0.2 eV and 25%, with differences under 50% off and 85% right in sign). Trends between faces are barely tested. No measured case had a halogen, a precursor or a large ligand, or was on Mo or a compound.", "That check is of clean faces. Among spectators only two values were checked, water's binding among O on Ru and CO's barrier to burning among O on Rh (with 0.44 of a layer, against the measured 0.5), and the mean absolute error was 0.18 eV (20% of the mean size) in rev-vdW-DF2, 0.33 (37%) in r²SCAN+rVV10, 0.18 (21%) in optB88-vdW and 0.27 (30%) in RPBE. These are too few for a pass.", "A lower arrangement may exist. A fragment that is no step's reactant has seldom had such a start.", "Of 161 random states and tops on covered faces, a search twice as long from another seed found one lower by over 0.1 eV for 29 (18%), by 1.12 eV at most, and only a higher one for 25. It found one for 1 of the 2 that had none.", "In 14 random cases with no spin in the narrower cells, VASP's r²SCAN+rVV10 gave the saddles' heights over their two ends within 0.008 eV of this program's on average (1.0% of their mean size), and 0.04 eV at worst."], "search": "The learned potential PET-MAD relaxed 66 starts, and then 32 changes to the lowest. Some were set aside, as a spectator broke up (13 starts); it bonded to a spectator (1 start). Another learned potential relaxed the lowest again. DFT relaxed 4 of the proposed structures.", "reaction": "CH3(g) → CH3*", "its_energy_eV": {"covered": {"rev-vdW-DF2": -2.08, "r²SCAN+rVV10": -2.01, "optB88-vdW": -1.96, "RPBE": -1.43, "range": "0.65 eV, 35% of their mean size (0.12 eV without RPBE)", "signs": "agree"}, "clean": {"rev-vdW-DF2": -2.63, "r²SCAN+rVV10": -2.6, "optB88-vdW": -2.55, "RPBE": -2.11}}, "rise_from_the_clean_face_eV": {"rev-vdW-DF2": 0.55, "r²SCAN+rVV10": 0.59, "optB88-vdW": 0.59, "RPBE": 0.68, "range": "0.13 eV, 22% of their mean size (0.04 eV without RPBE)", "signs": "agree"}, "in_rev-vdW-DF2": {"bonded": "C to 3 Ru", "bonded_on_the_clean_face": "C to 2 Ru; H to 1 Ru", "bonds_to_the_slab_Å": {"C1–Ru(s)": [2.25, 2.31, 2.35]}, "own_bonds_Å": {"C1–H2": 1.12, "C1–H3": 1.12, "C1–H4": 1.13}, "bader_charge_e": -0.35, "bader_charges_e": {"C1": -0.41, "H2": 0.02, "H3": 0.02, "H4": 0.01}, "work_function_eV": {"the_layer_alone": 2.95, "with_it": 2.86}, "wavenumbers_cm-1": "213 227 364 422 443 486 1123 1255 1261 2556 2714 2759", "to_the_nearest_spectators_Å": ["H4–H(l) 2.05", "H4–H(l) 2.43", "H3–H(l) 2.66"], "structure_Å": "C1 0.00 0.00 0.58; H2 -0.73 0.63 1.16; H3 0.13 -0.96 1.15; H4 1.00 0.52 0.66; Ru(s) 0.88 0.51 -1.53; Ru(s) -1.74 0.63 -0.80; Ru(s) -0.45 -1.72 -0.80; H(l) 1.43 2.06 1.94; H(l) 2.19 -0.08 2.69; H(l) -1.53 -2.71 2.27"}, "notes": ["Some of the clean face's values are from a cell of another width."], "run_times": ["a search for a fragment's layers with the learned potential PET-MAD (220 atoms): 7,335 s on 16 vCPUs (AMD EPYC).", "anneals by molecular dynamics, and relaxations with a learned potential, and not DFT (160 atoms): 135 s on one shared H100.", "relaxations with a learned potential, and not DFT, 2 runs (160 to 164 atoms): 2 to 3 s each on one shared H100.", "rev-vdW-DF2 relaxation of a slab in our DFT code, 8 runs (160 to 164 atoms): 720 to 1,813 s each on 16 vCPUs (AMD EPYC, Intel Xeon).", "rev-vdW-DF2 single point on a slab in our DFT code, with a search for lower electronic states, 4 runs (160 to 164 atoms): 194 to 741 s each on 16 vCPUs (AMD EPYC, Intel Xeon).", "a search for a fragment's poses with the learned potential PET-MAD (104 atoms): 261 s on 16 vCPUs (Intel Xeon).", "a search for a fragment's poses among spectators with the learned potential PET-MAD (164 atoms): 1,157 s on 16 vCPUs (Intel Xeon).", "r²SCAN+rVV10 single point on a slab in our DFT code, with a search for lower electronic states, 2 runs (160 to 164 atoms): 316 to 342 s each on 16 vCPUs (AMD EPYC).", "optB88-vdW single point on a slab in our DFT code, with a search for lower electronic states, 2 runs (160 to 164 atoms): 80 to 88 s each on 16 vCPUs (AMD EPYC).", "RPBE single point on a slab in our DFT code, with a search for lower electronic states, 2 runs (160 to 164 atoms): 51 to 54 s each on 16 vCPUs (AMD EPYC, Intel Xeon).", "rev-vdW-DF2 force constants of an adsorbate by finite differences in our DFT code (164 atoms): 1,463 s on 16 vCPUs (Intel Xeon)."]}